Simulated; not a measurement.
{"formula": "Y4GaSn", "space_group": "C2/c", "property": "plasma frequency and Fermi velocity", "method": {"name": "r²SCAN", "program": "The DFT code and BoltzTraP2 26.3.1", "known_error": "In our tests on 28 metals, its plasma frequencies missed the measured ones by 13% in the median and were mostly too high, most of all in the magnets Fe and FeSn, at 1.7 and 2.6 times the measured."}, "notes": ["BoltzTraP2 interpolated the bands from 11176 irreducible k-points. The sums over the Fermi surface are at 300 K, without spin–orbit coupling. The plasma frequency is Drude's, unscreened. All electrons are taken to have one mean free path λ, which isn't calculated. Correlations that make electrons heavier are left out.", "These are the figures of the magnetic order that is given, and can change much with that order.", "The remaining notes are on the crystal's structure and ground state.", "r²SCAN can give a metal moments that are too large, or that the real one lacks, and can choose the wrong order."], "values": {"plasma_frequency_eV": 1.67, "rms_fermi_velocity_1e5_m_per_s": 2.37, "resistivity_times_mean_free_path_1e-16_ohm_m2": 49.2, "lowest_plasma_frequency_eV": 1.12, "highest_plasma_frequency_eV": 2.37, "resistivity_times_mean_free_path_along_best_axis_1e-16_ohm_m2": 29.5, "resistivity_times_mean_free_path_along_worst_axis_1e-16_ohm_m2": 77.4, "spin_polarisation_of_current_percent": 11}, "structure": {"cell": {"a": 9.006, "b": 13.635, "c": 6.228, "beta": 116.33}, "sites": [["Y", "8f", 0.1148, 0.1799, 0.0738], ["Y", "8f", 0.2057, 0.425, 0.3157], ["Ga", "4e", 0, 1.0013, 0.25], ["Sn", "4e", 0, 0.6231, 0.25]], "relaxed_in": "r²SCAN", "starting_structure": "a calculated one from the Alexandria database"}, "ground_state": {"method": "r²SCAN", "program": "dft", "energy_above_hull_meV_per_atom": 87, "magnetic_order": "ferromagnetic"}, "notes_on_the_results": {"notes": ["The plasma frequency is 2.37 eV at 3° from c, 1.22 at 3° from the normal to the bc plane and 1.12 along b, with a root mean square of 1.67.", "The resistivity times λ is 29.5 × 10⁻¹⁶ Ω m² at 5° from c, 70.3 at 5° from the normal to the bc plane and 77.4 along b, with a harmonic mean of 49.2.", "The mean plasma frequency is 1.24 eV for the majority spin and 1.11 eV for the minority spin, which add in squares. In these sums the two spins have 0.42 and 0.12 states per eV and atom, with root-mean-square velocities of 1.99 and 3.42 × 10⁵ m/s. With one relaxation time, the current's spin polarisation is 11%, in favour of the majority spin."]}, "run_times": {"this_property": ["r²SCAN single point with band energies, 28 runs (12 atoms, 288 k-points, spin-polarised): from 53 s (bands at 756 k-points) to 4.5 min (bands at 860 k-points) on 16 vCPUs, summing to 53 min.", "BoltzTraP2, band interpolation and Boltzmann transport, 4 runs (12 atoms): from 4 s (16 bands, 74 irreducible k-points) to 11 s (18 bands, 1,433 irreducible k-points) on 4 vCPUs (AMD EPYC), summing to 24 s.", "BoltzTraP2, band interpolation and Boltzmann transport, 2 runs (12 atoms, 18 bands): 53 s (3,784 irreducible k-points) and 6.0 min (11,176 irreducible k-points) on 32 vCPUs.", "Together these used 18 vCPU-hours."]}}